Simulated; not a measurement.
{"formula": "YSc2MgN", "space_group": "P4/mmm", "property": "relaxed structure and formation energy", "method": {"name": "r²SCAN", "program": "dft", "known_error": "On compounds other than oxides and halides in our tests, it missed measured formation enthalpies by 0.06 eV per atom and volumes by 1.6% on average. Its competing phases and elements may have used any of our builds. Put on one zero, their energies agreed within 0.13 meV per atom in nine of ten, but about one magnetic run in fifty ended in another state."}, "notes": ["A learned potential took the relaxation's first steps, and DFT finished it. No distortion of lower symmetry was looked for, except any that an order of spins or orbitals brings, so the crystal may be unstable against one.", "The hull is built from a list of measured and predicted phases of these elements, in the same method. Most of those were relaxed by a learned potential and then loosely by DFT, which in a few left the potential's cell as it was.", "In our tests the cohesive energies of 22 transition metals missed by 0.4 eV per atom on average, and a compound carries its elements' errors in proportion.", "The states at the Fermi level are averaged over about 0.1 eV.", "Our list of phases has no other structure of this formula, so none was compared."], "caution": "Some of these results are doubtful; see the notes after them.", "values": {"formation_energy_eV_per_atom": -0.858, "energy_above_hull_meV_per_atom": 67, "cohesive_energy_eV_per_atom": 4.59, "band_gap_eV": 0.0, "states_at_fermi_level_per_eV_per_atom": 0.74, "unenhanced_sommerfeld_coefficient_mJ_per_K2_per_mol_of_atoms": 1.74, "density_g_per_cm3": 3.61, "volume_Å3_per_atom": 19.97, "magnetic_order": "ferromagnetic", "kind_of_order_is_decided_in_this_method": false, "net_moment_μB_per_formula_unit": 0.33, "dimensions_of_bonding": 3, "is_polar": false, "nearest_neighbours_Å": {"Sc–N": 2.27, "Y–N": 2.43, "Y–Mg": 3.2}, "neighbours": {"Y": "2 N at 2.43 Å (180° apart), 4 Mg at 3.20 Å and 8 Sc at 3.32 Å", "Sc": "2 N at 2.27 Å (180° apart), 4 Sc at 3.20 Å, 4 Y at 3.32 Å and 4 Mg at 3.32 Å", "Mg": "4 Y at 3.20 Å and 8 Sc at 3.32 Å [cuboctahedron]", "N": "4 Sc at 2.27 Å and 2 Y at 2.43 Å [NSc₄Y₂ octahedron]"}, "lowest_mixture_of_other_formulas": [{"formula": "Sc6N5", "space_group": "C2/m", "share_of_atoms": 0.44, "formation_energy_eV_per_atom": -2.002, "structure_is_from": "Alexandria"}, {"formula": "YMg", "space_group": "Pm-3m", "share_of_atoms": 0.4, "formation_energy_eV_per_atom": -0.112, "structure_is_from": "the Materials Project"}, {"formula": "Sc", "share_of_atoms": 0.16}], "energy_above_that_mixture_meV_per_atom": 67}, "structure": {"cell": {"a": 4.532, "c": 4.863}, "sites": [["Y", "1a", 0, 0, 0], ["Sc", "2e", 0, 0.5, 0.5], ["Mg", "1c", 0.5, 0.5, 0], ["N", "1b", 0, 0, 0.5]], "relaxed_in": "r²SCAN", "before_relaxation": {"source": "a calculated one from the Alexandria database", "space_group": "P4/mmm", "cell": {"a": 4.537, "c": 4.88}, "sites": [["Y", "1a", 0, 0, 0], ["Sc", "2e", 0, 0.5, 0.5], ["Mg", "1c", 0.5, 0.5, 0], ["N", "1b", 0, 0, 0.5]]}}, "notes_on_the_results": {"notes": ["The formation energy is relative to hcp Y (ferromagnetic in r²SCAN, unlike the real metal; the moments lower that metal by about 40 meV per Y atom), hcp Sc (ferromagnetic in r²SCAN, unlike the real metal; the moments lower that metal by about 40 meV per Sc atom), hcp Mg and N₂ molecules.", "The magnetic order is undecided, since a rougher run with opposed spins, which are slight within the atomic spheres, ended near or below parallel spins and wasn't followed up. DFT often gives a metal weak moments that the real one lacks, so this one's may not be real."]}, "run_times": {"relaxation_and_ground_state": ["The learned potential PET-MAD, first guess at the structure, which DFT may not use (5 atoms): 16 s on 4 vCPUs (AMD EPYC).", "r²SCAN single point, 10 runs: from 9 s (5 atoms, 320 k-points, light settings) to 19 s (10 atoms, 196 k-points, spin-polarised, light settings) on 4 vCPUs, summing to 2.3 min.", "r²SCAN single point (10 atoms, 200 k-points, spin-polarised, light settings): 6 s on 16 vCPUs (AMD EPYC).", "r²SCAN relaxation, 2 runs (5 atoms, 360 k-points, spin-polarised, 5 steps): 27 to 33 s each on 4 vCPUs (Intel Xeon).", "r²SCAN single point with band energies (5 atoms, 864 k-points, bands at 209 k-points, spin-polarised): 10 s on 16 vCPUs (AMD EPYC).", "Together these used 18 vCPU-minutes."]}}